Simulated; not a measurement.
{"formula": "La4PtTeSe2", "space_group": "P2/m", "property": "orbital make-up of the electronic states", "method": {"name": "r²SCAN+rVV10, with Löwdin's projections of the states", "program": "our DFT code", "known_error": "In our tests on 61 crystals, our DFT code and VASP agreed within 0.05 eV on a centre and 1 point on a share nine times in ten, but another choice of orbitals often changes a share by 10 to 60% of itself, and typically moves a centre by 0.1 eV, or by 0.3 for an early metal's d and 0.7 for a metal's p."}, "notes": ["Our DFT code projects the states on free atoms' orbitals, made orthogonal by Löwdin's method, and our own script averages over energy, so counts and shares are approximate.", "A shell's centre is the mean energy of the middle 80% of its filled states, over all its element's atoms, and its marks are the means around their 10% and 90% points. Its count includes its share of the bonds, so a formally empty shell has one too.", "Energies are from the Fermi level, and states are counted down to −12 eV, or −17 for La 5d, Te 5s, Te 5p and Se 4p. A shell may have gaps between its marks, so its centre is a mean and needn't be a level. Weight in a distant band can pull a mark far out, and the centre too.", "Densities of states are of both spins, and are converged to about 5%, except beside narrow peaks and in dips. Those at the Fermi level are averaged over about 0.1 eV, so beside a steep edge they take in its tail.", "The rest of the states lies in shells that aren't named, such as most elements' outer s, or in no orbital, as between the atoms. Most metals' empty p shells aren't projected on, so their neighbours' counts and shares take in part of that weight.", "The d shell of La is wide enough to take in part of the neighbours' states, so its weight in the filled states and at the Fermi level can be too high.", "The f shell of La is empty in the free atom, so its count is mixed in from other states, and its weight in the filled states and at the Fermi level depends much on the projection.", "These states are calculated without spin–orbit coupling, which would split Pt 5d, Se 4p and Te 5p."], "values": {"filled_shells": {"La 5d": {"electrons_per_atom": 2.1, "centre_eV": -2.78, "lower_mark_eV": null, "upper_mark_eV": -0.2}, "La 4f": {"electrons_per_atom": 0.2, "centre_eV": -2.58, "lower_mark_eV": -4.2, "upper_mark_eV": -0.2}, "Pt 5d": {"electrons_per_atom": 8.9, "centre_eV": -3.42, "lower_mark_eV": -4.0, "upper_mark_eV": -3.0}, "Te 5s": {"electrons_per_atom": 1.5, "centre_eV": -11.96, "lower_mark_eV": -12.0, "upper_mark_eV": -11.9}, "Te 5p": {"electrons_per_atom": 4.3, "centre_eV": -3.69, "lower_mark_eV": -4.8, "upper_mark_eV": -2.9}, "Se 4p": {"electrons_per_atom": 4.5, "centre_eV": -4.09, "lower_mark_eV": -4.9, "upper_mark_eV": -3.0}}, "states_at_the_fermi_level_per_eV_per_atom": 0.63, "mean_states_per_eV_per_atom_in_ranges_from_the_fermi_level": {"−1.5 to 0 eV": 0.33, "−0.3 to 0 eV": 0.7, "0 to 0.3 eV": 0.73, "0 to 1.5 eV": 0.88}, "shares_at_the_fermi_level_percent": {"La 5d": 73, "La 4f": 8, "Se 4p": 3, "Pt 5d": 2, "Te 5p": 1, "the rest": 12}, "states_at_the_fermi_level_per_eV_per_atom_of_its_element": {"La 5d": 0.92, "La 4f": 0.11, "Pt 5d": 0.1, "Te 5s": 0.003, "Te 5p": 0.066, "Se 4p": 0.074}}, "structure": {"cell": {"a": 7.624, "b": 4.281, "c": 7.715, "beta": 109.59}, "sites": [["La", "2m", 0.2651, 0, 0.7613], ["La", "2n", 0.235, 0.5, 0.2251], ["Pt", "1a", 0, 0, 0], ["Te", "1f", 0, 0.5, 0.5], ["Se", "1e", 0.5, 0.5, 0], ["Se", "1g", 0.5, 0, 0.5]], "relaxed_in": "r²SCAN+rVV10", "starting_structure": "a calculated one from the Alexandria database"}, "ground_state": {"method": "r²SCAN+rVV10", "program": "our DFT code", "energy_above_hull_meV_per_atom": 53, "magnetic_order": "none"}, "notes_on_the_results": {"notes": ["Part of La 5d lies far down, among the s bands, which pull its lower mark down to −7.1 eV, so that isn't given as a value.", "Within 1.5 eV of the Fermi level the density of states, per eV and atom and averaged over about 0.1 eV, is highest (2.07) at the upper end of that range. Unaveraged, it is under 0.002, as in a gap or a very light band, from about −2.62 to −0.92 eV."]}, "run_times": {"this_property": ["Our DFT code, r²SCAN+rVV10 single point with density of states (8 atoms, 200 k-points, 1,215-point k-mesh for the density of states): 43 s on 16 vCPUs (AMD EPYC)."]}}